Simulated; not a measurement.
{"title": "Diffusion of Ru through IrO₂, by Ir vacancies", "series": ["Guests in IrO₂, on the Ir site", "Ru in conducting borides, oxides and phosphides, on a metal's site"], "method": "Plane-wave PAW DFT in our DFT code, in a neutral periodic cell of the ideal crystal, of fixed size, at 0 K, with no zero-point energy or spin–orbit coupling. The learned potential PET-MAD-S 1.6 proposed starting structures, and gives none of the values. r²SCAN relaxed them with quicker settings: a 2×2×2 k-mesh, a smearing of 0.2 eV, coarser grids, larger cores for a host's late metals, and plane waves that fade out around 390 eV. r²SCAN's energies are single points at those structures, on a 5×5×5 mesh (interpolated from a coarser one) with that cutoff at 570 eV and a search for lower electronic and magnetic states, and are extrapolated from a smearing of 0.1 eV to none. PBEsol, RPBE and optB86b-vdW gave single points on the coarse mesh, with spin only where r²SCAN has moments and with those structures stretched to each one's own lattice, and take r²SCAN's correction for the mesh.", "search": "The potential found 20 forms and tried 117 paths between them. r²SCAN then made 18 relaxations, screened the saddles that could matter by single points, and made 8 climbing-image elastic bands, from bent starts. No saddle's vibrations were calculated. The search allows one vacancy, within 5.7 Å of the guest, and at most one host atom on a wrong site, so it leaves out clusters of vacancies. This is diffusion through the perfect lattice, while in a real film grain boundaries are often much faster.", "definitions": "The migration barrier is the highest saddle of the lowest path found on which the guest can travel without end, over the defect's lowest form. The pair has to travel as a whole, so the vacancy must also get round the guest, or leave it and come back. A binding energy is positive where the two attract. The activation energies are the highest saddle over the lone guest on its site, with and without the cost of making the vacancy, and hold at low temperature while few guests are paired. But where a vacancy costs less than the binding energy, most guests on these sites are paired in equilibrium, so the one with equilibrium vacancies counts from the pair, and equals the migration barrier. Clusters aren't allowed for. A guest that prefers another sort of site has to pay that difference too. A removed host atom goes to a reservoir at either of two limits. Each is where the host meets that pure element (face-centred cubic Ir; O₂ gas) or, if that comes first, where the other element's vacancies cost nothing. Each method has its own limits, which are named as in r²SCAN. These are outer bounds, which ignore antisites, the host's other compounds and any that the guest would form. A relaxation volume is by how much the defect would swell the crystal at a fixed shape (which the bulk modulus also assumes), and directions are on the conventional cell's three axes.", "known_errors": "Against measurements, the main method's activation energies with equilibrium vacancies, taken at a pure element's chemical potential or midway between the two and not at these records' narrower limits, were 51% off on average (2.25 eV, and at worst 101% too high, for Mo in MoSi₂) for 10 cases in TiC, ZrC, NbC, NiAl, MoSi₂, TiSi₂, CoSi₂ and TiN, and 9 were too high. That misses our mark for the values. The other functionals erred alike. The cell's size and the search's limits explain a part. The rest, which wasn't tested, is probably that real samples are off stoichiometry, and diffuse by clusters of defects or along boundaries. So diffusion in a real film may be many decades faster. The barrier wasn't checked apart from the other terms. In tests, a final mesh 1.6 times as dense moved 9 barriers by 0.01 eV on average (0.4% of their size, and 0.03 eV at most), and 21 vacancies' formation energies by 0.03 eV on average (1.4% of their size, and 0.13 eV at most). Cells of twice the size moved 14 barriers by 0.09 eV on average (3.0% of their size, and 0.39 eV at most), and 12 vacancies' formation energies by 0.07 eV on average (2.3% of their size, and 0.29 eV at most). VASP in our DFT code's place moved 7 barriers by 0.01 eV on average (0.3% of their size, and 0.02 eV at most), and 4 vacancies' formation energies by 0.01 eV on average (0.3% of their size, and 0.02 eV at most). The search can miss a lower path or form. Of 53 routes that a test searched again, twice as hard and with other potentials, 4 ended with a saddle or a resting form over 0.1 eV lower, and 2 with one that much higher, by up to 23% of the barrier. Binding energies are less sure in proportion. The denser mesh moved 7 of them by 0.03 eV on average (9% of their size, and 0.06 eV at most), and the larger cells moved 10 by 0.04 eV (10%, and 0.14 eV at most).", "doubts": ["Some of these results are doubtful; see the notes after them."], "host": {"name": "IrO₂", "structure": "rutile", "space_group": "P4_2/mnm (136)", "r²SCAN lattice constants, Å": [4.488, 4.488, 3.161], "r²SCAN bulk modulus, GPa": 305, "supercell": "144 sites, at least 12.69 Å from their images", "formation energy, eV per atom": {"r²SCAN": -0.95, "PBEsol": -0.88, "RPBE": -0.61, "optB86b-vdW": -0.95}, "r²SCAN mean Bader charges, e": {"Ir": 1.86, "O": -0.93}, "r²SCAN chemical potentials, in eV from the pure elements'": {"Ir-rich": {"Ir": 0.0, "O": -1.43}, "O-rich": {"Ir": -2.86, "O": 0.0}}}, "values": {"migration barrier, eV": {"r²SCAN": 4.84, "PBEsol": 4.5, "RPBE": 3.92, "optB86b-vdW": 4.36}, "vacancy's formation energy, eV": {"against pure Ir": {"r²SCAN": 3.88, "PBEsol": 2.99, "RPBE": 2.2, "optB86b-vdW": 3.08}, "Ir-rich": {"r²SCAN": 3.88, "PBEsol": 2.99, "RPBE": 2.2, "optB86b-vdW": 3.08}, "O-rich": {"r²SCAN": 1.02, "PBEsol": 0.34, "RPBE": 0.38, "optB86b-vdW": 0.24}}, "activation energy with equilibrium vacancies, eV": {"Ir-rich": {"r²SCAN": 8.6, "PBEsol": 7.46, "RPBE": 6.09, "optB86b-vdW": 7.42}, "O-rich": {"r²SCAN": 5.74, "PBEsol": 4.81, "RPBE": 4.27, "optB86b-vdW": 4.58}}, "binding energy of the lowest pair, eV": {"r²SCAN": 0.12, "PBEsol": 0.03, "RPBE": 0.04, "optB86b-vdW": 0.02}, "activation energy at a fixed concentration of vacancies, eV": {"r²SCAN": 4.72, "PBEsol": 4.47, "RPBE": 3.89, "optB86b-vdW": 4.34}, "r²SCAN binding energy of a pair 5.49 Å apart, partly with the quicker settings, eV": -0.01, "the path's highest hop that moves the guest": {"in which": "the guest moves 2.24 Å", "its top over the lowest pair, eV": {"r²SCAN": 4.3, "PBEsol": 4.2, "RPBE": 3.61, "optB86b-vdW": 4.09}}, "directions": "That barrier is for travel in all three dimensions.", "agreement": "r²SCAN, PBEsol, RPBE and optB86b-vdW put the migration barrier from 3.92 to 4.84 eV, a spread of 19% of r²SCAN's value."}, "rates": {"about": "Each is log₁₀ of a rate in s⁻¹, as ν exp(−E/kT) with that functional's energy. ν is 4.6 THz, the frequency in a sine-shaped well of the limiting hop's r²SCAN height, length and mass. That leaves out the entropy and the number of equivalent hops, which can add two or more decades, and an error of 0.1 eV is 0.75 decades at 400 °C.", "one pair's passages over the highest saddle": {"100 °C": {"r²SCAN": -52.7, "PBEsol": -48.1, "RPBE": -40.3, "optB86b-vdW": -46.3}, "400 °C": {"r²SCAN": -23.6, "PBEsol": -21.0, "RPBE": -16.7, "optB86b-vdW": -20.0}, "800 °C": {"r²SCAN": -10.1, "PBEsol": -8.5, "RPBE": -5.8, "optB86b-vdW": -7.8}}}, "the lowest form, in r²SCAN": {"form": "The guest is on a site of Ir, 0.1 Å from its centre. Empty site: Ir (3.1 Å from the guest).", "guest's nearest atoms' distances, Å": {"O": [1.86, 1.86, 1.98, 1.98, 2.04, 2.04]}, "guest's Bader charge, e": 2.0, "guest's Bader volume, Å³": 10.3, "guest's moment, μB": 1.03, "relaxation volume, Å³": -3.1, "guest's moment in the other methods, μB": {"PBEsol": 0.0, "RPBE": 0.52, "optB86b-vdW": 0.23}, "atoms around the guest (x y z from it, Å)": "O 0.91 -0.91 1.34; O -0.91 0.91 1.34; O 1.40 1.40 -0.07; O -1.40 -1.40 -0.07; O -0.86 0.86 -1.64; O 0.86 -0.86 -1.64; Ir 0.00 0.00 -3.23; O -1.41 3.13 -0.10; O -3.13 1.41 -0.10; O 3.13 -1.41 -0.10; O 1.41 -3.13 -0.10; Ir -2.23 2.23 1.47; Ir 2.23 -2.23 1.47"}, "the highest saddle, in r²SCAN": {"on a hop in which": "an atom of Ir moves 2.38 Å", "that atom's nearest atoms' distances, Å": {"O": [1.7, 1.89, 1.95]}, "guest's nearest atoms' distances, Å": {"O": [1.79, 1.89, 1.96, 1.98, 1.98, 2.01]}, "guest's Bader charge, e": 1.95, "guest's Bader volume, Å³": 10.2, "guest's moment, μB": 0.26, "relaxation volume, Å³": 3.3, "atoms around the guest (x y z from it, Å)": "O -0.72 1.01 1.29; O 0.83 -0.85 1.47; O 0.79 -0.84 -1.58; O -1.48 -1.30 0.05; O 1.36 1.44 0.03; O -0.93 0.92 -1.53; Ir -0.10 0.08 -3.12; O 3.03 -1.34 0.03; O 1.32 -3.05 0.03; Ir 2.13 -2.14 1.60; Ir -1.78 1.57 2.49; Ir 2.17 -2.19 -1.56"}, "path": {"about": "Energies here are r²SCAN's with the quicker settings, over form A, which is the lowest with the final ones. These hops can be repeated without end, and each round advances the guest by 2.24 Å along [1 0 0] on average.", "forms": {"A": {"energy, eV": 0.0, "form": "The guest is on a site of Ir, 0.1 Å from its centre. Empty site: Ir (3.1 Å from the guest)."}, "B": {"energy, eV": 2.37, "form": "The guest is on a site of Ir, 0.03 Å from its centre. Empty or shared sites: Ir (3.2 Å from the guest), Ir (3.6 Å from the guest). An atom of Ir (3.3 Å from the guest) lies off the sites, 1.84 Å from an atom of O."}, "C": {"energy, eV": 0.23, "form": "The guest is on a site of Ir, 0.04 Å from its centre. Empty site: Ir (3.5 Å from the guest)."}, "D": {"energy, eV": 1.95, "form": "The guest lies off the sites, 1.41 Å from the nearest. Empty sites: Ir (1.4 Å from the guest), Ir (2.3 Å from the guest)."}, "E": {"energy, eV": 0.06, "form": "The guest is on a site of Ir, 0.07 Å from its centre. Empty site: Ir (3.5 Å from the guest)."}, "F": {"energy, eV": 2.29, "form": "The guest is on a site of Ir, 0.13 Å from its centre. Empty or shared sites: Ir (3.3 Å from the guest), Ir (3.7 Å from the guest). An atom of Ir (2.6 Å from the guest) lies off the sites, 1.84 Å from an atom of O."}}, "hops": [{"from": "A", "to": "B", "in which": "an atom of Ir moves 2.38 Å", "top, eV": 4.84}, {"from": "B", "to": "C", "in which": "an atom of Ir moves 1.28 Å", "top, eV": 3.23}, {"from": "C", "to": "D", "in which": "the guest moves 1.4 Å", "top, eV": null, "note": "Its top wasn't converged in DFT, but was judged to lie below the highest."}, {"from": "D", "to": "E", "in which": "the guest moves 2.24 Å", "top, eV": 4.32}, {"from": "E", "to": "F", "in which": "an atom of Ir moves 2.33 Å", "top, eV": 4.75}, {"from": "F", "to": "A", "in which": "an atom of Ir moves 1.33 Å", "top, eV": 3.17}]}, "notes_on_the_results": {"doubts": ["The search stopped with hops still untried that might give a lower path."]}, "run_times": ["r²SCAN relaxation of the perfect supercell, in our DFT code (144 atoms): 59 s on 16 vCPUs (AMD EPYC).", "r²SCAN single points at the full cutoff, on the fine mesh with a search for lower electronic states, and on the coarse mesh, in our DFT code, 8 runs (143 to 144 atoms): 539 to 6,003 s each on 32 vCPUs (AMD EPYC, Intel Xeon).", "single points in PBEsol, RPBE, optB86b-vdW, in our DFT code, 4 runs (143 to 144 atoms): 159 to 15,953 s each on 8 vCPUs (AMD EPYC, Intel Xeon).", "relaxations of a reference crystal or molecule in each functional, in our DFT code, 8 runs (1 to 6 atoms): 8 to 46 s each on 8 vCPUs (AMD EPYC).", "a search for forms and paths with the learned potential PET-MAD-S 1.6, which only proposes structures (143 atoms): 4,390 s on 8 vCPUs (AMD EPYC).", "a stretch of the search for the lowest path, which is many r²SCAN relaxations and elastic bands, in our DFT code, 9 runs (143 atoms): 4 to 10,281 s each on 16 vCPUs (AMD EPYC, Intel Xeon).", "a search for single sites' forms with the learned potential PET-MAD-S 1.6, which only proposes structures, 2 runs (143 to 144 atoms): 212 to 1,328 s each on 4 vCPUs (AMD EPYC).", "r²SCAN relaxations of one site, in our DFT code, 2 runs (143 to 144 atoms): 71 to 361 s each on 8 vCPUs (AMD EPYC)."]}